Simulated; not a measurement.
{"formula": "Cs4K3NaF8", "space_group": "R-3m", "property": "relaxed structure and formation energy", "method": {"name": "r²SCAN", "program": "dft", "known_error": "On oxides and halides in our tests, it missed measured formation enthalpies by 0.07 eV per atom and volumes by 1% on average. Its competing phases and elements may have used any of our builds. Put on one zero, their energies agreed within 0.13 meV per atom in nine of ten, but about one magnetic run in fifty ended in another state."}, "notes": ["A learned potential took the relaxation's first steps, and DFT finished it. No distortion of lower symmetry was looked for, except any that an order of spins or orbitals brings, so the crystal may be unstable against one.", "The hull is built from a list of measured and predicted phases of these elements, in the same method. Most of those were relaxed by a learned potential and then loosely by DFT, which in a few left the potential's cell as it was.", "A label such as Cs1 counts that element's sites, in the structure's order.", "The formation energy is relative to bcc Cs, bcc K, bcc Na and F₂ molecules.", "Our list of phases has no other structure of this formula, so none was compared.", "The gap of a halide in r²SCAN is typically 25 to 35% too narrow, by our tests."], "caution": "Some of these results are doubtful; see the notes after them.", "structure": {"cell": {"a": 7.871, "c": 19.567}, "sites": [["Cs", "3a", 0, 0, 0], ["Cs", "9e", 0.5, 0, 0], ["K", "9d", 0.5, 0, 0.5], ["Na", "3b", 0, 0, 0.5], ["F", "6c", 0, 0, 0.2386], ["F", "18h", 0.16, 0.84, 0.5702]], "relaxed_in": "r²SCAN", "before_relaxation": {"source": "a calculated one from the Alexandria database", "space_group": "R-3m", "cell": {"a": 8.016, "c": 19.834}, "sites": [["Cs", "3a", 0, 0, 0], ["Cs", "9e", 0.5, 0, 0], ["K", "9d", 0.5, 0, 0.5], ["Na", "3b", 0, 0, 0.5], ["F", "6c", 0, 0, 0.2398], ["F", "18h", 0.1602, 0.8398, 0.5714]]}}, "values": {"formation_energy_eV_per_atom": -2.839, "energy_above_hull_meV_per_atom": 57, "cohesive_energy_eV_per_atom": 3.68, "band_gap_eV": 6.38, "density_g_per_cm3": 3.91, "volume_Å3_per_atom": 21.87, "magnetic_order": "none", "dimensions_of_bonding": 3, "is_polar": false, "nearest_neighbours_Å": {"Na–F": 2.58, "K–F": 2.67, "Cs–F": 2.92}, "neighbours": {"Cs1": "6 F at 3.03 Å [CsF₆ octahedron, angles 85 to 95°]", "Cs2": "6 F (4 at 2.92 and 2 at 2.93 Å) [CsF₆ octahedron, angles 81 to 99°]", "K": "6 F (2 at 2.67 and 4 at 2.69 Å) [KF₆ octahedron, angles 81 to 99°]", "Na": "6 F at 2.58 Å [NaF₆ octahedron, angles 86 to 94°]", "F1": "3 K at 2.67 Å and 3 Cs at 2.93 Å", "F2": "1 Na at 2.58 Å, 2 K at 2.69 Å and 3 Cs (2 at 2.92 and 1 at 3.03 Å)"}, "shortest_distances_of_other_pairs_Å": {"Cs–Cs": 3.94, "K–K": 3.94, "K–Na": 3.94, "Cs–K": 3.97, "Cs–Na": 3.97}, "lowest_mixture_of_other_formulas": [{"formula": "CsF", "space_group": "Fm-3m", "share_of_atoms": 0.5, "formation_energy_eV_per_atom": -2.856, "structure_is_from": "the Materials Project"}, {"formula": "KF", "space_group": "Fm-3m", "share_of_atoms": 0.375, "formation_energy_eV_per_atom": -2.929, "structure_is_from": "the Materials Project"}, {"formula": "NaF", "space_group": "Fm-3m", "share_of_atoms": 0.125, "formation_energy_eV_per_atom": -2.951, "structure_is_from": "the Materials Project"}], "energy_above_that_mixture_meV_per_atom": 57}, "notes_on_the_results": {"notes": ["No moments survive from a start with parallel spins.", "Whether the band gap is direct is left open, since the calculated cell is nearly 4 copies of a smaller one, whose bands it folds together."]}, "run_times": {"relaxation_and_ground_state": ["The learned potential PET-MAD, first guess at the structure, which DFT may not use (16 atoms): 10 s on 4 vCPUs (AMD EPYC).", "r²SCAN single point, 2 runs (16 atoms): 19 s (3×3×3 k-mesh, spin-polarised) and 24 s (5×5×5 k-mesh) on 4 vCPUs (Intel Xeon).", "r²SCAN relaxation (16 atoms, 3×3×3 k-mesh, 4 steps): 17 s on 4 vCPUs (Intel Xeon).", "r²SCAN single point with band energies (16 atoms, 3×3×3 k-mesh, bands at 39 k-points): 8 s on 16 vCPUs (Intel Xeon).", "r²SCAN single point with band energies (16 atoms, 3×3×3 k-mesh, bands at 3 k-points): 11 s on 4 vCPUs (Intel Xeon).", "Together these used 7.5 vCPU-minutes."]}}